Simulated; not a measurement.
{"formula": "Mg2Co", "space_group": "I4/mcm", "property": "magnetic ground state among collinear orders", "method": {"name": "r²SCAN", "program": "dft", "known_error": "On metals of V to Ni other than oxides and halides in our tests, it told rightly whether a magnet has a net moment or is an antiferromagnet in 82 of 96, made strong magnets' net moments 14% too large on average, and gave moments to 13 of 22 that have no magnetic order. Its competing phases and elements may have used any of our builds. Put on one zero, their energies agreed within 0.13 meV per atom in nine of ten, but about one magnetic run in fifty ended in another state."}, "notes": ["The moments are spins alone, and a site's is that within a sphere whose radius is about 0.4 of its atom's shortest bond.", "Moments that are too large can reverse the polarisation's sign, as they do in iron.", "r²SCAN puts the magnetic metals Cr, Fe and Co too low in energy beside many of their compounds, so one that has been made can seem unstable, most of all where that element is among its competing phases.", "In our tests r²SCAN made most magnetic metals' net moments too large, a few by over half. A weak moment can be several times too large, and even a large one may not be real."], "caution": "Some of these results are doubtful; see the notes after them.", "values": {"magnetic_order": "ferromagnetic", "kind_of_order_is_decided_in_this_method": true, "net_moment_μB_per_formula_unit": 1.17, "magnetisation_T": 0.26, "site_moments_μB": {"Mg": -0.05, "Co": 1.49}, "spin_polarisation_at_fermi_level_percent": -16, "list_of_orders": [{"order": "parallel spins", "energy_meV_per_magnetic_atom": 0}, {"order": "spins opposed in none of the Co–Co pairs at 2.48 Å and 1/4 at 4.57 Å", "energy_meV_per_magnetic_atom": 14.6}, {"order": "spins opposed in none of the Co–Co pairs at 2.48 Å and half at 4.57 Å", "energy_meV_per_magnetic_atom": 39}, {"order": "spins opposed in none of the Co–Co pairs at 2.48 Å and all at 4.57 Å", "energy_meV_per_magnetic_atom": 99}, {"order": "spins opposed in all of the Co–Co pairs at 2.48 Å and half at 4.57 Å", "energy_meV_per_magnetic_atom": 318}]}, "structure": {"cell": {"a": 6.457, "c": 4.957}, "sites": [["Mg", "8h", 0.1713, 0.6713, 0], ["Co", "4a", 0, 0, 0.25]], "relaxed_in": "r²SCAN", "starting_structure": "a calculated one from the Alexandria database"}, "ground_state": {"method": "r²SCAN", "program": "dft", "energy_above_hull_meV_per_atom": 104}, "notes_on_the_results": {"notes": ["By their coarse meshes of k-points, the list's energies can be several meV off.", "The polarisation is averaged over about 0.1 eV, and is negative since it favours the minority spin.", "Another structure of this formula, one built by analogy with a form of Mg₂Ni, in space group P6_222, lies 17 meV per atom below the crystal.", "This is the lowest state found from 11 collinear starts. The list's distances and energies, per Co, are from rougher runs with fewer k-points, on the structure relaxed from parallel spins. With the two compared states relaxed and with the full k-points, the best other state of short period (spins opposed in none of the pairs at 2.48 Å and half at 4.57 Å) lies 34 meV per Co higher. An order that turns over less often, as with two layers up and two down, or unevenly, as with one spin in four, lies closer to parallel spins, at +12.7 meV per Co with the full k-points, but isn't counted as the best other state. The list leaves out further states, from +133 up."]}}